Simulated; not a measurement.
{"formula": "CaLa3Mg", "space_group": "C2/m", "property": "Bader charges", "method": {"name": "r²SCAN, with Bader's analysis of the density", "program": "our DFT code", "known_error": "In our tests on over 100 crystals, our DFT code's and VASP's mean charges of an element differed by 0.01 e in the median, and by about 0.3 e at most, in perchlorates, where our DFT code's match a calculation with all the electrons."}, "notes": ["Sites are numbered by element in the order of the structure's list, and are given only where an element's atoms differ by 0.05 e or more.", "A Bader charge is not an oxidation state: in a salt it's usually smaller, and in an alloy it also counts how the atoms share the space.", "Our own script averages the atoms' charges, and gives any maximum of the density on a bond between two like atoms of a non-metal or metalloid to those atoms.", "The remaining notes are on the crystal's structure and ground state.", "r²SCAN can give a metal moments that are too large, or that the real one lacks, and can choose the wrong order."], "caution": "Some of these results are doubtful; see the notes after them.", "values": {"mean_charges_e": null}, "structure": {"cell": {"a": 14.114, "b": 3.83, "c": 13.357, "beta": 96.33}, "sites": [["Ca", "4i", 0.2231, 0, 0.2523], ["La", "4i", 0.034, 0, 0.6837], ["La", "4i", 0.1497, 0, 0.9453], ["La", "4i", 0.3617, 0, 0.5146], ["Mg", "4i", 0.4478, 0, 0.8775]], "relaxed_in": "r²SCAN", "starting_structure": "a calculated one from the Alexandria database"}, "ground_state": {"method": "r²SCAN", "program": "our DFT code", "energy_above_hull_meV_per_atom": 43, "magnetic_order": "antiferromagnetic", "kind_of_order_is_decided_in_this_method": false}, "notes_on_the_results": {"notes": ["A run for this analysis departs from the ground state's: a moment differs by 0.18 μB. So one of the two isn't converged, or they are in different states. For that reason its figures, which follow, don't count as the crystal's values.", "Bader charges, in e, as each element's mean: Ca +1.12, La −0.12 and Mg −0.76.", "Where an element's atoms differ, their charges by site are: La1 −0.18, La2 +0.10 and La3 −0.28.", "The atoms' regions have mean volumes, in Å³, of: Ca 19.4, La 41.9 and Mg 34.2.", "The remaining notes are on the crystal's structure and ground state.", "The magnetic order is undecided, since the lowest states are too close to rank with confidence.", "In its magnetic order, a distortion shifts atoms by up to 0.03 Å, which is averaged out in the structure that is given."]}, "run_times": {"this_property": ["Our DFT code, r²SCAN single point with Bader charges (20 atoms, 160 k-points, spin-polarised): 16 min on 16 vCPUs (AMD EPYC).", "Our DFT code, r²SCAN single point with Bader charges (20 atoms, 160 k-points, spin-polarised): 5.9 min on 32 vCPUs (AMD EPYC).", "Together these used 7.5 vCPU-hours."]}}